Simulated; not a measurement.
{"formula": "FeZn13", "space_group": "C2/m", "property": "magnetocrystalline anisotropy and orbital moments", "method": {"name": "r²SCAN with spin–orbit coupling, in the projected form, by second variation, summed by tetrahedra", "program": "dft", "known_error": "On 20 ferromagnetic metals in our tests, given their measured structures and orders, it had the measured easy direction for 16 and the anisotropy constant within a factor of two for 10, but another order can reverse its sign. r²SCAN has no unique form for spins that can tilt. On 60 random magnets with small cells, in the DFT code but with smearing, older PAW data and coarser k-meshes, the spin–orbit part in its multicollinear form, which we trust less, differed from the projected form's by a median of 21%, and had the other sign for 6. In the projected form, second variation came within 10% of self-consistent runs for 56 of the 58 of those that had both."}, "notes": ["The anisotropy is for 0 K, and includes the dipolar energy. We haven't tested the orbital moments against measurements.", "An element's sites are numbered as they come in the structure.", "The remaining notes are on the crystal's structure and ground state.", "r²SCAN can give a metal moments that are too large, or that the real one lacks, and can choose the wrong order."], "caution": "Some of these results are doubtful; see the notes after them.", "values": {"anisotropy_constant_MJ_per_m3": 0.0035, "anisotropy_energy_meV_per_magnetic_atom": 0.0043, "easy_axis": "b", "hard_axis": "[0.80 0 1]", "direction_is_clear_of_the_k_point_error": false, "spin_magnetisation_T": 0.08, "orbital_moments_μB": {"spins along b": {"Fe": 0.05}, "spins along [−0.22 0 1]": {"Fe": 0.054}}}, "structure": {"cell": {"a": 10.487, "b": 7.648, "c": 5.013, "beta": 100.86}, "sites": [["Fe", "2a", 0, 0, 0], ["Zn", "2c", 0, 0, 0.5], ["Zn", "4i", 0.2289, 0, 0.8845], ["Zn", "4i", 0.3841, 0, 0.5555], ["Zn", "8j", 0.0754, 0.2854, 0.8059], ["Zn", "8j", 0.1753, 0.184, 0.2992]], "relaxed_in": "r²SCAN", "starting_structure": "a measured one from the Crystallography Open Database"}, "ground_state": {"method": "r²SCAN", "program": "dft", "energy_above_hull_meV_per_atom": 0, "magnetic_order": "ferromagnetic"}, "notes_on_the_results": {"notes": ["Spin–orbit coupling is added to the collinear state by second variation. In r²SCAN the spin moments within atomic spheres are Fe 1.94, Zn1 −0.04 μB.", "The easiest direction comes out as b. Spins along [−0.22 0 1] cost 0.0043 meV per magnetic atom more, and along [0.80 0 1], the hardest, 0.1270. The barrier between the first two is K = 0.0035 MJ/m³, to within about 0.0094 from the k-points and how they are summed. K is too near its error, so which direction is easier isn't settled.", "In meV per magnetic atom, the energy along [−0.22 0 1] less that along b is made of +0.0021 from spin–orbit coupling in second variation with smearing, +0.0032 from removing the smearing and −0.0010 from the dipolar fields between the atoms (without a sample's shape). Half the change in each element's spin–orbit energy is Fe +0.0155, Zn −0.0150. That splits what two elements cause together equally between them, and would add up to the first part if second order were exact. The shares leave out what removing the smearing adds, so they are at best a rough guide to which element causes the anisotropy.", "Orbital moments are means over a site's atoms, projected on orthogonalised (Löwdin) atomic orbitals, in second variation, and positive where parallel to the atom's spin.", "The anisotropy field 2|K|/M would be 0.104 T and the hardness 0.79, but no field, magnetic hardness or energy product is given as a value, since K's sign isn't settled.", "The elements' parts nearly cancel, so second variation may be far off a self-consistent result.", "The dipolar part is summed over the spin density of the run without spin–orbit coupling. It leaves out each atom's field on itself, taking an atom to be all the points that lie nearest to it. With touching spheres as the atoms, it would be −0.0009 meV per magnetic atom, in place of −0.0010.", "In its projected form, r²SCAN sees the spin density only along the direction that is being tested, so a tilt of the spins away from that direction has no exchange field.", "The finest k-mesh has 1,536 points. The directions' energies are summed on it by tetrahedra, which have no smearing but converge more slowly with the k-mesh. The density, the spin and orbital moments and the elements' shares have a Gaussian smearing of 0.1 eV. The PAW data and the cutoff, of 561 eV, are the defaults of the DFT code.", "The remaining notes are on the crystal's structure and ground state.", "Learned potentials relaxed some other structures of this formula and put them higher, and DFT didn't calculate them, so one may still be lower."]}, "run_times": {"this_property": ["r²SCAN single point (14 atoms, 192 k-points, spin-polarised): 31 s on 8 vCPUs (Intel Xeon).", "NumPy and SciPy, dipolar sum over the spin density: 7 s on 8 vCPUs (Intel Xeon).", "r²SCAN single point with force-theorem magnetic anisotropy, continued from the converged state (14 atoms, 192 k-points, 1,536-point k-mesh for the non-self-consistent bands, spin-polarised): 4.3 min on 8 vCPUs (Intel Xeon).", "Together these used 40 vCPU-minutes."]}}